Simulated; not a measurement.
{"formula": "CaSiN2", "space_group": "Pbca", "property": "electronic permittivity and Born charges", "method": {"name": "HSE06 perturbation theory, with the ions held, on the structure from r²SCAN", "program": "dft", "known_error": "In our tests of HSE06 on 19 crystals without moments, the electronic permittivity was typically 2% from the measured one, and at worst 35% too low."}, "notes": ["The indices and the reflectance, at normal incidence, hold well below the gap and above the vibrations, and the polarisability is by Clausius and Mossotti's relation. A single permittivity is a mean over directions, and the single index and the reflectance follow from the mean electronic permittivity. The principal indices are listed lowest first, and the birefringence is their spread.", "Tensors have x along a and y in the plane of a and b, and a Born tensor is that of the atom at its site's listed position, with a row for each direction of the field. An element's sites are numbered in the structure's order.", "The structure's stability wasn't tested in HSE06.", "The remaining notes are on the crystal's structure and ground state.", "A real form can lie above another if it is made at high pressure or temperature. DFT can also misrank two forms, as r²SCAN puts rutile above anatase, and hcp Co above bcc.", "The gap in r²SCAN is typically 20 to 30% too narrow, by our tests."], "structure": {"cell": {"a": 5.121, "b": 10.196, "c": 14.788}, "sites": [["Ca", "8c", 0.1521, 0.2257, 0.1875], ["Ca", "8c", 0.241, 0.509, 0.5651], ["Si", "8c", 0.1837, 0.23, 0.4373], ["Si", "8c", 0.2272, 0.5163, 0.812], ["N", "8c", 0.0949, 0.5232, 0.2156], ["N", "8c", 0.1486, 0.7231, 0.0354], ["N", "8c", 0.1953, 0.5732, 0.4091], ["N", "8c", 0.2234, 0.1799, 0.8382]], "relaxed_in": "r²SCAN", "starting_structure": "a measured one from the Crystallography Open Database"}, "values": {"electronic_permittivity": 4.42, "refractive_index": 2.1, "principal_refractive_indices": [2.098, 2.099, 2.111], "birefringence": 0.013, "reflectance_below_the_gap": 0.126, "electronic_polarisability_Å3_per_formula_unit": 6.14, "electronic_permittivity_tensor": [[4.46, 0, 0], [0, 4.4, 0], [0, 0, 4.41]], "born_charges_e": [{"site": "Ca1", "mean": 2.34, "tensor": [[2.35, -0.06, 0.06], [-0.08, 2.34, 0.01], [0.01, 0.09, 2.33]]}, {"site": "Ca2", "mean": 2.43, "tensor": [[2.47, -0.08, -0.02], [-0.07, 2.43, -0.13], [0.1, -0.19, 2.39]]}, {"site": "Si1", "mean": 3.18, "tensor": [[3.16, 0.03, 0.14], [-0.15, 2.95, 0.02], [-0.17, 0.17, 3.43]]}, {"site": "Si2", "mean": 3.1, "tensor": [[2.97, 0.23, -0.06], [0.17, 3.12, -0.12], [0.19, 0.19, 3.21]]}, {"site": "N1", "mean": -2.77, "tensor": [[-3.16, -0.19, -0.63], [-0.1, -2.3, 0.04], [-0.45, 0, -2.84]]}, {"site": "N2", "mean": -2.74, "tensor": [[-3.16, -0.11, 0.54], [-0.11, -2.27, 0.22], [0.54, 0.24, -2.8]]}, {"site": "N3", "mean": -2.76, "tensor": [[-2.39, -0.09, 0], [-0.2, -3.01, -0.62], [-0.03, -0.42, -2.86]]}, {"site": "N4", "mean": -2.78, "tensor": [[-2.23, 0.17, 0.1], [0.05, -3.25, -0.61], [0.14, -0.54, -2.85]]}]}, "ground_state": {"method": "r²SCAN", "program": "dft", "energy_above_hull_meV_per_atom": 14, "magnetic_order": "none"}, "notes_on_the_results": {"notes": ["The remaining notes are on the crystal's structure and ground state.", "The crystal lies 14 meV per atom above another structure of this formula, one from our own calculations in space group P2_12_12_1."]}, "run_times": {"this_property": ["HSE06 single point (64 atoms, 4 k-points): 27 s on 16 vCPUs (AMD EPYC).", "HSE06 DFPT permittivity and Born charges with their ground state (64 atoms, 4 k-points, further k-points of its own for the field's response): 3.0 min on 32 vCPUs (Intel Xeon).", "Together these used 1.7 vCPU-hours."]}}